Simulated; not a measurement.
{"formula": "Pb7SnTe8", "space_group": "Fm-3m", "property": "phonon-limited carrier mobility", "of": {"carriers": "holes"}, "method": {"name": "An attempt at the iterated Boltzmann equation with all phonons and electron–phonon matrix elements in PBEsol at the structure given, dipoles and quadrupoles included, on bands that our own script fitted to HSE06's, with spin–orbit coupling in the bands but not in the permittivities", "program": "ABINIT 10.8.3, and our DFT code for HSE06's bands"}, "notes": ["The mobility is the ordered model's. Order can split the bands' edges, and scattering by disorder is left out, so the disordered alloy's may be several times lower.", "Spin–orbit coupling, which the permittivities lack, can bring the bands' edges up to about 1 eV closer with so heavy an element, so the electronic permittivity may be too low.", "The remaining notes are on the crystal's structure and ground state.", "Without spin–orbit coupling, the gap in r²SCAN+rVV10 of a compound of Pb, Bi or Po can be far wider than the real one, as it is in PbTe and Bi₂Te₃.", "With spin–orbit coupling a gap in r²SCAN+rVV10 is usually too narrow, so it needn't be nearer the real one than the gap without."], "caution": "Some of these results are doubtful; see the notes after them.", "structure": {"cell": {"a": 12.943}, "sites": [["Pb", "4a", 0, 0, 0], ["Pb", "24d", 0, 0.25, 0.25], ["Sn", "4b", 0.5, 0.5, 0.5], ["Te", "8c", 0.25, 0.25, 0.25], ["Te", "24e", 0.2527, 0, 0]], "relaxed_in": "r²SCAN+rVV10", "starting_structure": "an ordered model of a disordered alloy, made by putting other elements into a structure from the Materials Project or the Crystallography Open Database and relaxing it with the learned potential PET-OMat"}, "values": {"drift_mobility_300K_cm2_per_V_s": null}, "ground_state": {"method": "r²SCAN+rVV10", "program": "our DFT code", "energy_above_hull_meV_per_atom": 2, "magnetic_order": "none"}, "notes_on_the_results": {"notes": ["No value is given, since with spin–orbit coupling, PBEsol leaves only 0.01 eV between the valence and conduction states at the band edge, and may even have them in the wrong order.", "The run's numbers follow all the same, and may be far off. Its mobility at 300 K came out at 3,300 cm²/(V s).", "The holes lie in one valley at Γ. The band's next maximum is 0.30 eV further from the gap, in twelve valleys near k = (1, 0.25, 0.25) in the cell's reciprocal vectors.", "Averaged over the holes at 300 K, their conductivity mass is 0.095 mₑ and their density-of-states mass 0.24 mₑ. The mobility and that conductivity mass imply that they lose their momentum every 180 fs.", "With PBEsol's gap widened by 0.01 eV, and without spin–orbit coupling, the electronic permittivity is 31.3 and the static one 511.5. With so large a part from the lattice, this calculation tends to overstate the static one, sometimes twofold or more. The difference between their inverses, 0.03, and the polar phonons' energy set how strongly those of long wavelength scatter. The highest phonon has 15 meV. At shorter wavelengths the scattering keeps more of PBEsol's own screening.", "With a third as many wavevectors for the carriers, the mobility is 6% lower."], "on_the_method": {"known_error": "It leaves out defects, dopants, polarons and two-phonon scattering, and our tests, in which ten mobilities came out 0.7 to 3.2 times those measured, had no run that failed a check, as this one did."}}, "run_times": {"this_property": ["ABINIT, PBEsol search for band valleys with its ground state (16 atoms, bands with spin–orbit coupling): 2.4 h on 32 vCPUs (Intel Xeon).", "ABINIT, PBEsol DFPT electron–phonon coupling with its ground state and iterative Boltzmann mobilities (16 atoms, 2×2×2 q-mesh, k-meshes up to 58×58×58 near the band edge, bands with spin–orbit coupling): 12 h on 60 vCPUs (Intel Xeon)."]}}